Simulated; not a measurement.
{"formula": "TlLaSiS4", "space_group": "P2_1", "property": "electric field gradients and quadrupole couplings", "method": {"name": "r²SCAN+rVV10", "program": "dft", "known_error": "In our tests on 74 crystals, 83 quadrupole couplings of various elements lay typically 10% from the measured ones, and within 25% four times in five, though small ones can be far off."}, "notes": ["The gradients are for atoms at rest. Vzz is the tensor's principal value of largest size. A coupling is the size of eQVzz/h, for the isotope's tabulated quadrupole moment Q (Stone, IAEA, INDC(NDS)-0833, 2021). A site's number counts its element's sites in the structure's order.", "Spin–orbit coupling is left out, which can move the gradients at and beside Tl. In our tests it moved some heavy elements' by next to nothing, and Bi's in Bi₂Se₃ by over half.", "We haven't compared a gradient at Tl with measurement, so the known error doesn't cover it.", "The remaining notes are on the crystal's structure and ground state.", "The gap in r²SCAN+rVV10 is typically 20 to 30% too narrow, by our tests."], "caution": "Some of these results are doubtful; see the notes after them.", "values": {"sites": {"Tl": {"Vzz_1e21_V_per_m2": 6.2, "asymmetry": 0.44}, "La": {"Vzz_1e21_V_per_m2": 7.47, "asymmetry": 0.97, "isotope": "139La", "quadrupole_coupling_size_MHz": 37.2, "highest_NQR_line_MHz": 7.17}, "Si": {"Vzz_1e21_V_per_m2": -1.21, "asymmetry": 0.5}, "S1": {"Vzz_1e21_V_per_m2": 10.0, "asymmetry": 0.1, "isotope": "33S", "quadrupole_coupling_size_MHz": 16.8, "highest_NQR_line_MHz": 8.42}, "S2": {"Vzz_1e21_V_per_m2": 8.82, "asymmetry": 0.18, "isotope": "33S", "quadrupole_coupling_size_MHz": 14.8, "highest_NQR_line_MHz": 7.44}, "S3": {"Vzz_1e21_V_per_m2": 7.57, "asymmetry": 0.07, "isotope": "33S", "quadrupole_coupling_size_MHz": 12.7, "highest_NQR_line_MHz": 6.36}, "S4": {"Vzz_1e21_V_per_m2": 7.52, "asymmetry": 0.09, "isotope": "33S", "quadrupole_coupling_size_MHz": 12.6, "highest_NQR_line_MHz": 6.32}}}, "structure": {"cell": {"a": 6.57, "b": 6.576, "c": 8.631, "beta": 107.85}, "sites": [["Tl", "2a", 0.2287, 0, 0.4313], ["La", "2a", 0.264, 0.0128, 0.9463], ["Si", "2a", 0.2923, 0.4957, 0.191], ["S", "2a", 0.0992, 0.4958, 0.3446], ["S", "2a", 0.11, 0.4758, 0.9391], ["S", "2a", 0.4916, 0.7565, 0.2264], ["S", "2a", 0.4872, 0.7505, 0.7655]], "relaxed_in": "r²SCAN+rVV10", "starting_structure": "a guess, made by putting other elements into another crystal's structure, and relaxing or resizing it with learned potentials"}, "ground_state": {"method": "r²SCAN+rVV10", "program": "dft", "energy_above_hull_meV_per_atom": 0, "magnetic_order": "none"}, "notes_on_the_results": {"notes": ["Where the asymmetry is near 1, Vzz's sign and axis say little."]}, "run_times": {"this_property": ["r²SCAN+rVV10 single point with electric field gradients (14 atoms, 120 k-points): 12 s on 16 vCPUs (Intel Xeon)."]}}